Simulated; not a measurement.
{"formula": "Ba2Hf3S8", "space_group": "C2/m", "property": "refractive index and optical absorption", "method": {"name": "r²SCAN+rVV10 by independent particles, moved to HSE06's gap, without excitons, local fields, phonons or spin–orbit coupling", "program": "dft", "known_error": "In our tests on 54 crystals with direct gaps over 1.2 eV, it missed the refractive index measured below the gap by 3% on average, while Abbe numbers were about a quarter too high, and absorption near the edge was often only half the measured."}, "notes": ["The onsets share the error of HSE06's gap. In our tests on 150 semiconductors to which it gave 1 to 4 eV, HSE06 missed the measured gap by 0.3 eV on average, and was up to about 1 eV too narrow in ionic ones.", "The remaining notes are on the crystal's structure and ground state.", "The gap in r²SCAN+rVV10 is typically 20 to 30% too narrow, by our tests."], "structure": {"cell": {"a": 14.876, "b": 7.57, "c": 6.53, "beta": 108.08}, "sites": [["Ba", "4i", 0.2631, 0, 0.8274], ["Hf", "2a", 0, 0, 0], ["Hf", "4h", 0, 0.2617, 0.5], ["S", "4i", 0.0983, 0, 0.3969], ["S", "4i", 0.3909, 0, 0.5355], ["S", "8j", 0.0987, 0.2317, 0.8921]], "relaxed_in": "r²SCAN+rVV10", "starting_structure": "a calculated one from the Alexandria database"}, "values": {"refractive_index_at_long_wavelengths": 2.42, "electronic_permittivity": 5.84, "refractive_index_at_589_nm": 2.6, "refractive_index_at_589_nm_by_polarisation": {"at 6° from a": 2.51, "nearly perpendicular to the ab plane": 2.62, "along b": 2.66}, "birefringence_at_long_wavelengths": 0.093, "birefringence_at_589_nm": 0.155, "abbe_number": null, "onset_of_direct_absorption_at_1_per_μm_eV": 2.8, "onset_above_band_gap_eV": 0.19, "onset_of_direct_absorption_at_10_per_μm_eV": 3.43, "direct_absorption_at_589_nm_per_μm": 0, "efficiency_of_an_ideal_solar_cell_0.5_μm_thick_by_direct_absorption_percent": 7.0}, "ground_state": {"method": "r²SCAN+rVV10", "program": "dft", "energy_above_hull_meV_per_atom": 54, "magnetic_order": "none"}, "notes_on_the_results": {"notes": ["Every transition is moved up by 0.59 eV, which makes the least direct gap 2.71 eV, as in HSE06. The band gap in HSE06 is 2.61 eV, and without phonons nothing is absorbed between the two.", "The transition across r²SCAN+rVV10's least direct gap, at Γ, is weak: its Kane energy 2|p|²/m is 0.20 eV, as a mean over polarisations. The first transition at that point whose mean Kane energy is 1 eV or more lies 0.88 eV higher.", "Some polarisation reaches 1 per μm at 2.74 eV, and at 2.99 eV all of them do, a spread of 0.25 eV. The first polarisation lies along b and the last at 42° from a, 90° apart.", "Up to 10 eV, the mean ε₂, smoothed, has peaks of 7.1 at 4.4 eV and 7.7 at 7.4 eV.", "The mean index rises by 0.1845 from 656 to 486 nm, for an Abbe number of 8.7, which doesn't count, since the crystal absorbs at or near those wavelengths.", "Sunlight (AM1.5G) offers 5.0 mA/cm² above the band gap of 2.61 eV, of which a film 500 nm thick on a mirror, with no reflection at its front, absorbs 3.3 by direct transitions. With only the radiative loss of a perfect absorber with that gap, a film's efficiency would be 7.0%."]}, "run_times": {"this_property": ["HSE06 single point with band energies (13 atoms, 30 k-points, bands at 7 k-points): 24 s on 16 vCPUs (AMD EPYC).", "r²SCAN+rVV10 single point with independent-particle optics, 2 runs (13 atoms, 48 k-points): 51 s (1 k-point for the optics, 49 empty bands) and 13 min (88 empty bands) on 4 vCPUs (AMD EPYC).", "Together these used 61 vCPU-minutes."]}}